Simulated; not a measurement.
{"formula": "KIn2GaBr4", "space_group": "P2/m", "property": "spin–orbit splittings at the band edges", "method": {"name": "r²SCAN with spin–orbit coupling", "program": "dft", "known_error": "In our tests on 11 semiconductors with no atom heavier than tellurium, r²SCAN's split-off energies were typically 5% under the measured ones (in Carrier and Wei, arXiv:cond-mat/0403409), while its gaps are usually too narrow, and its spin splittings have had only one test against measurement (Sakano et al., arXiv:1205.3005)."}, "notes": ["The bands, and so the gap, were made self-consistent with spin–orbit coupling, with no atom moved.", "The crystal has an inversion, which with time reversal keeps every level twofold, so no band's spins are split.", "Coordinates of k are in the reciprocal axes of the conventional cell.", "The remaining notes are on the crystal's structure and ground state.", "The gap of a halide in r²SCAN+rVV10 is typically 25 to 35% too narrow, by our tests."], "structure": {"cell": {"a": 7.854, "b": 4.542, "c": 8.025, "beta": 109.07}, "sites": [["K", "1a", 0, 0, 0], ["In", "1f", 0, 0.5, 0.5], ["In", "1g", 0.5, 0, 0.5], ["Ga", "1e", 0.5, 0.5, 0], ["Br", "2m", 0.2588, 0, 0.7636], ["Br", "2n", 0.2514, 0.5, 0.2396]], "relaxed_in": "r²SCAN+rVV10", "starting_structure": "a calculated one from the Alexandria database"}, "values": {"r²SCAN_gap_without_the_coupling_eV": 1.76, "r²SCAN_gap_with_the_coupling_eV": 1.73, "valence_top_at": "Γ", "conduction_bottom_at": "zone-boundary point k = (0.5, 0.5, −0.5)", "valence_spin_splitting_meV": 0, "valence_spin_splitting_coefficient_α_eV_Å": 0, "conduction_spin_splitting_meV": 0, "conduction_spin_splitting_coefficient_α_eV_Å": 0}, "ground_state": {"method": "r²SCAN+rVV10", "program": "dft", "energy_above_hull_meV_per_atom": 115, "magnetic_order": "none"}, "notes_on_the_results": {"notes": ["Without the coupling, neither edge is a threefold level that lies clear of the other bands, so no split-off energy is given."]}, "run_times": {"this_property": ["r²SCAN single point, 2 runs (8 atoms): 10 s (32 k-points) and 16 s (128 k-points) on 4 vCPUs (Intel Xeon).", "r²SCAN single point with band energies, 2 runs (8 atoms, 32 k-points): 10 s (bands at 23 k-points) and 15 s (bands at 96 k-points) on 4 vCPUs (Intel Xeon).", "r²SCAN+SOC single point with band energies (8 atoms, 32 k-points, with a search for the band edges over many further k-points): 14 s on 16 vCPUs (Intel Xeon).", "Together these used 7.1 vCPU-minutes."]}}